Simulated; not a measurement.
{"material": "amorphous Ta₆₁Zr₃₉ oxide", "nominal_atomic_percent": {"O": 69.74, "Ta": 18.46, "Zr": 11.8}, "how_its_cells_were_made": "The learned potential PET-MAD-S 1.6 cooled 6 melts of about 98 atoms (starting temperature 4100 to 4500 K) at 91 to 99 K/ps, with its pressure corrected to DFT's, to 45% of their starting temperature, and then to 300 K in a few ps. VASP, in r²SCAN+rVV10 without spin, then relaxed each glass's atoms and volume at 0 K. Springs kept the hot anions from pairing. So fast a quench leaves more disorder than a real glass has, and the composition may really crystallise or unmix.", "cell": "Number 2 of 6. One cell's values scatter about the glass's.", "atoms_in_the_cell": {"O": 67, "Ta": 18, "Zr": 11}, "structure": {"method": "A learned potential's quench, last relaxed in r²SCAN+rVV10 by our DFT code.", "cubic_cell_side_angstrom": 10.912, "positions_angstrom": {"O": [[8.27, 4.06, 6.85], [2.66, 3.45, 1.99], [1.99, 9.03, 5.73], [4.96, 7.03, 9.84], [3.97, 7.09, 1.66], [6.71, 2.67, 1.82], [1.82, 5.79, 2.71], [6.22, 0.75, 10.02], [7.64, 4.6, 2.95], [6.24, 4.87, 5.12], [0.1, 9.54, 7.94], [4.5, 2.33, 3.62], [1.87, 4.06, 4.84], [1.77, 0.77, 5.87], [8.4, 0.45, 3.2], [1.6, 6.47, 5.56], [9.11, 8.22, 1.82], [10.45, 6.63, 9.28], [7.02, 2.68, 4.77], [10.42, 0.51, 9.83], [2.55, 8.18, 8.64], [2.63, 5.48, 10.81], [10.54, 4.57, 5.7], [10.82, 10.2, 4.03], [10.41, 5.13, 0.37], [4.49, 0.91, 7.45], [10.51, 10.56, 1.56], [8.18, 9.36, 7.43], [10.12, 7.47, 6.59], [8.49, 6.18, 5.11], [5.83, 9.82, 2.85], [6.57, 10.78, 5.68], [6.78, 2.21, 7.54], [1.79, 3.01, 7.17], [1.17, 1.46, 3.45], [1.13, 5.75, 7.75], [3.35, 10.86, 3.47], [8.27, 0.57, 8.6], [6.21, 7.64, 5.96], [4.46, 1.49, 1.09], [8.23, 6.09, 0.94], [4.02, 5.91, 6.14], [9.95, 4.97, 3.18], [6.45, 7.02, 3.29], [10.11, 4.03, 8.79], [5.92, 4.87, 8.21], [1.17, 3.01, 10.31], [5.34, 9.47, 8.46], [4.63, 5.03, 3.31], [7.66, 3.21, 10.39], [10.12, 1.89, 6.95], [9.84, 2.38, 4.31], [3.89, 9.44, 0.29], [10.66, 7.39, 3.72], [3.07, 4.49, 8.45], [9.86, 2.4, 1.5], [1.88, 9.03, 2.73], [1.97, 0.74, 1.04], [2.38, 0.89, 9.03], [9.05, 8.69, 10.09], [8.03, 6.56, 7.79], [8.21, 8.71, 4.45], [0.43, 7.77, 0.82], [4.95, 4.42, 0.64], [4.02, 7.99, 4.13], [4.59, 2.83, 9.52], [4.28, 3.33, 6.54]], "Ta": [[7.17, 10.22, 4.03], [3.43, 5.32, 1.71], [3.42, 2.25, 8.05], [1.15, 1.2, 10.38], [1.78, 10.4, 4.53], [3.11, 1.71, 2.39], [2.5, 4.89, 6.51], [6.13, 3.82, 6.74], [0.01, 8.86, 2.4], [5.87, 2.24, 0.01], [4.12, 8.63, 9.55], [9.73, 7.07, 0.12], [5.17, 6.69, 4.67], [10.18, 1.1, 2.79], [9.48, 9.98, 8.83], [0.62, 5.68, 4.09], [8.08, 7.74, 6.38], [5.95, 3.49, 3.43]], "Zr": [[1.13, 7.94, 7.16], [8.62, 4.02, 1.1], [0.62, 2.39, 5.58], [6.39, 0.11, 7.74], [9.77, 5.56, 7.45], [3.97, 9.02, 2.32], [4.53, 5.09, 9.7], [8.69, 4.06, 4.74], [8.82, 2.52, 8.24], [0.91, 4.95, 9.77], [8.38, 6.76, 3.1]]}}, "density": {"method": "The volume that VASP's r²SCAN+rVV10 gave after the learned potential's quench.", "known_error": "It was 4% from the measured density (root mean square) in 45 oxide glasses and dense films.", "g_per_cm3": 6.81}, "thermal_conductivity": {"method": "Calculated by the harmonic theory of Allen and Feldman, in r²SCAN+rVV10 without spin, by our plane-wave PAW DFT code. That relaxed the cell's atoms again at its volume, to 0.003 eV/Å, and found its force constants by perturbation theory, at 500 eV and Γ. They were interpolated to 4×4×4 wavevectors, with the long-ranged forces of the Born charges. A mode's diffusivity sums its couplings to the others by the heat flux, and we gave that sum's delta function a Gaussian's standard deviation of 1.2 meV, which is four spacings of the lower half of the modes. The modes have Bose–Einstein statistics, and the structure is frozen at every temperature. Anharmonicity, the long free paths of sound waves, any electrons' heat and a film's interfaces are left out.", "known_error": "It usually reads low, and it failed its check on films. For about 55 bulk oxide glasses at room temperature, it gave a median 0.8 of the measured value, and 0.65 to 1.1 for eight in ten. About a quarter of those were measured as diffusivities, which we multiplied by our own heat capacities. For 19 oxide and nitride films the median was 0.8 too, but that range was 0.5 to 1.6, and it predicted the changes between one laboratory's films no better than assuming none. In–Zn and In–Ga–Zn oxides read 0.45 to 0.75, and no oxide of Hf or Zr could be checked. Other temperatures are nearly unchecked, and the cold values can be much lower still, as Si₃N₄'s was at 100 K.", "at_300_k_w_per_m_k": 0.719, "along_x_y_and_z_at_300_k_w_per_m_k": [0.746, 0.718, 0.693], "by_temperature_w_per_m_k": {"100 K": 0.351, "150 K": 0.488, "200 K": 0.589, "250 K": 0.664, "300 K": 0.719, "400 K": 0.79, "500 K": 0.831, "600 K": 0.857}}, "dielectric_response": {"method": "Perturbation theory in r²SCAN+rVV10 by our DFT code, on a shifted 2×2×2 mesh, with the ions' part from the harmonic modes at Γ. One soft mode can dominate that part in a cell.", "known_error": "These weren't themselves checked against measurements. In 356 oxide cells both constants were a median 2% above those of a method in VASP, whose static constant erred by about 25% against measured oxides. That one was 1.6 to 1.8 times too high for five of nine films with much La or Zr, and only 0.4 to 0.6 of the four highest measured constants, those of Nb₂O₅, SrTa₂O₆, LaLuO₃ and a bismuth borate.", "electronic_dielectric_constant": 4.32, "static_dielectric_constant": 19.6, "mean_born_charges_e": {"O": -2.47, "Ta": 5.89, "Zr": 5.4}}, "run_times": ["r²SCAN+rVV10 relaxation, perturbation theory with a field and Allen–Feldman sums in our DFT code (96 atoms): 503 s on 16 vCPUs (AMD EPYC)."]}